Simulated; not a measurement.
{"formula": "CoPd2Se4", "space_group": "C2/m", "property": "band gap", "method": {"name": "HSE06, without phonons or spin–orbit coupling", "program": "dft", "known_error": "In our tests HSE06 left no gap in two magnets that are measured to have one of about 1 eV or more."}, "notes": ["The calculation keeps the crystal's symmetry, so it could miss a gap that needs orbitals or charges to order, or atoms to pair.", "The remaining notes are on the crystal's structure and ground state.", "Without a U, r²SCAN can turn an insulating sulfide or selenide with moments into a metal, as r²SCAN did GaV₄S₈ in our tests, though most such metals had no gap in HSE06 either.", "r²SCAN can give a metal moments that are too large, or that the real one lacks, and can choose the wrong order."], "caution": "The crystal's structure or ground state is in some doubt; see the notes after the results.", "values": {"band_gap_eV": 0.0}, "structure": {"cell": {"a": 12.438, "b": 3.735, "c": 6.346, "beta": 119.51}, "sites": [["Co", "2a", 0, 0, 0], ["Pd", "4i", 0.2652, 0, 0.2904], ["Se", "4i", 0.107, 0, 0.4345], ["Se", "4i", 0.3738, 0, 0.0283]], "relaxed_in": "r²SCAN", "starting_structure": "a calculated one from the Alexandria database"}, "ground_state": {"method": "r²SCAN", "program": "dft", "energy_above_hull_meV_per_atom": 95, "band_gap_eV": 0.0, "magnetic_order": "ferromagnetic", "kind_of_order_is_decided_in_this_method": false}, "notes_on_the_results": {"notes": ["Neither spin has a gap at the Fermi level in HSE06.", "The remaining notes are on the crystal's structure and ground state.", "The magnetic order is undecided, since the lowest states are too close to rank with confidence."]}, "run_times": {"this_property": ["HSE06 single point with band energies, 2 runs (7 atoms, 135 k-points, bands at 14 k-points, spin-polarised): 82 to 92 s each on 16 vCPUs (Intel Xeon).", "PBEsol+U single point, 2 runs (7 atoms, 30 k-points, spin-polarised): 7 to 10 s each on 4 vCPUs (Intel Xeon).", "PBEsol+U search for the lowest filling of the orbitals (7 atoms, 30 k-points, spin-polarised, light settings): 64 s on 4 vCPUs (Intel Xeon).", "Together these used 52 vCPU-minutes."]}}